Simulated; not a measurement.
{"formula": "SrGaO(BO3)", "space_group": "Pccn", "property": "core-level shift in X-ray photoemission", "of": {"line": "O 1s", "reference": "IrO₂, in space group 136"}, "method": {"name": "r²SCAN without spin–orbit coupling, with a core electron taken out of one atom in a supercell of 112 atoms, and the valence electrons relaxed (ΔSCF). Our own script subtracts the reference crystal's result", "program": "VASP 6.6.1, with our DFT code and pydefect 0.10.1 for a charged supercell's images", "known_error": "In our tests on 16 lines of oxides with a gap, 11 shifts were 0.4 to 1.5 eV above the measured ones, by 1.1 on average, and the others, which were Ti's and those of the narrow-gap Bi₂O₂Se, were up to 0.8 below them."}, "notes": ["The hole leaves the supercell charged. The screening part includes a correction of +0.60 eV for its periodic images, with the electrons' permittivity of 2.6 to 2.8 that our DFT code gives in r²SCAN.", "Counted from the valence band's top, as the known error's measurements of such crystals are too, a shift tells as much of that top as of the atom's charge. Counted from the Fermi level, as most spectra are, the line would lie higher by up to that top's real distance from the conduction band. The top is r²SCAN's, whose error differs between kinds of state, so a small shift between two crystals with unlike tops may be the functional's.", "The sites of O are numbered as the structure lists them, and a value without a site is the mean over its atoms.", "A positive shift is a higher binding energy than the reference's. The initial-state part is from the level's depth in the ground state, and the screening part is positive where the hole is screened less well than in the reference. Satellites, vibrations and surfaces are left out.", "The level's depth is from the crystal's own cell, and the screening part from two runs of the supercell with the same settings, with the hole and without. There the hole's atom is a species of its own, and the others may have softer PAW files.", "The reference was calculated at its measured structure.", "The remaining notes are on the crystal's structure and ground state.", "The gap in r²SCAN is typically 20 to 30% too narrow, by our tests."], "values": {"binding_energy_from_the_valence_band_top_eV": 528.84, "binding_energy_shift_eV": -1.16, "initial_state_part_eV": -3.73, "screening_part_eV": 2.57, "binding_energy_from_the_valence_band_top_by_site_eV": {"O1": 529.26, "O2": 529.12, "O3": 528.38, "O4": 528.61}, "binding_energy_shift_by_site_eV": {"O1": -0.74, "O2": -0.88, "O3": -1.62, "O4": -1.39}, "initial_state_part_by_site_eV": {"O1": -3.45, "O2": -3.56, "O3": -4.28, "O4": -3.62}, "screening_part_by_site_eV": {"O1": 2.71, "O2": 2.68, "O3": 2.66, "O4": 2.22}, "counted_from": "the valence band's top", "reference_counted_from": "the Fermi level"}, "structure": {"cell": {"a": 8.943, "b": 15.324, "c": 5.809}, "sites": [["Sr", "8e", 0.1171, 0.1489, 0.1121], ["Ga", "8e", 0.2387, 0.5512, 0.1292], ["B", "8e", 0.019, 0.6437, 0.8671], ["O", "8e", 0.0708, 0.6177, 0.0818], ["O", "8e", 0.0969, 0.6236, 0.6676], ["O", "8e", 0.1113, 0.1893, 0.6484], ["O", "8e", 0.2259, 0.0196, 0.8812]], "relaxed_in": "r²SCAN", "starting_structure": "a measured one from the Crystallography Open Database"}, "ground_state": {"method": "r²SCAN", "program": "our DFT code", "energy_above_hull_meV_per_atom": 0, "magnetic_order": "none"}, "run_times": {"this_property": ["Our DFT code, r²SCAN DFPT permittivity and Born charges with their ground state (56 atoms, 12 k-points, further k-points of its own for the field's response): 64 s on 16 vCPUs (AMD EPYC).", "pydefect, image-charge correction: 2 s on 4 vCPUs (AMD EPYC).", "Its runs, timed or not, include those on its reference."]}}